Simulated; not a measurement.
{"formula": "Li2CoW2O8", "space_group": "P-1", "property": "lattice thermal conductivity", "of": {"temperature_K": 600}, "method": {"name": "the phonons' Boltzmann equation with three-phonon, four-phonon and isotope scattering but none by spins, and wave-like tunnelling between branches, on forces from r²SCAN+U", "program": "The DFT code, phono3py 4.13 and FourPhonon 1.3, with our own scripts for the force constants", "known_error": "In our test of r²SCAN near 300 K on 7 crystals with such strongly damped phonons, it was typically a factor of 1.4 from the measured value, and mostly too low. None of those was a metal or a magnet, or held hydrogen."}, "notes": ["The conductivity is a mean over directions, for the perfect lattice as it is at 0 K, whether or not that survives to this temperature.", "The force constants were fitted to the forces in 70 randomly displaced supercells, with Born charges found by perturbation theory with PBEsol+U, on the crystal as relaxed in that, with a U of 3.32 eV on Co and 6.2 eV on W.", "The forces are those of the antiferromagnetic state that was calculated, at 0 K. Heat that the spins carry is left out, and so is their scattering of phonons. That scattering would lower the lattice's part, above all where the spins are disordered. In our test at 300 K, MnF₂, MnO and MnTe, and NiO and Fe₂O₃ with a U, came out at 0.7 to 1.4 times their measured conductivities, but Cr₂O₃ at 3.4 times.", "The strongest bonds set the cubic forces' share, which says little of a loosely held atom.", "The carriers' medians are weighted by the heat that each mode carries, and that of the free path needn't be the product of the other two. These medians follow whichever modes still carry the heat, so more scattering can raise them.", "Branches are counted from the lowest at each wavevector.", "The phonons' mesh has 567 wavevectors, and a listed mode's share of the heat is that of all its equivalent wavevectors together. The modes nearest Γ also stand for the longer waves that the mesh misses, so their shares, and those of the lowest frequencies, depend on the mesh.", "Tunnelling between branches is in the conductivity, and is left out of the shares of the heat and of the medians.", "The heat capacity and the diffusivity too are the vibrations' alone.", "Wavevectors q are in the reciprocal axes of the conventional cell.", "The values leave out spin–orbit coupling.", "The remaining notes are on the crystal's structure and ground state.", "In our tests on oxides, the gap in r²SCAN with a U missed measured ones by 0.5 eV on average, and was about as often too wide as too narrow.", "r²SCAN+U can choose the wrong magnetic order, or give one to a crystal that really has none."], "caution": "Some of these results are doubtful; see the notes after them.", "structure": {"cell": {"a": 4.924, "b": 5.623, "c": 5.865, "alpha": 108.88, "beta": 91.54, "gamma": 115.61}, "sites": [["Li", "2i", 0.4692, 0.9301, 0.2549], ["Co", "1a", 0, 0, 0], ["W", "2i", 0.2366, 0.4657, 0.6658], ["O", "2i", 0.0137, 0.7522, 0.1922], ["O", "2i", 0.0507, 0.7215, 0.6663], ["O", "2i", 0.4571, 0.2769, 0.5432], ["O", "2i", 0.4697, 0.2414, 0.0781]], "relaxed_in": "r²SCAN+U (U = 2.3 eV on Co and 3 eV on W)", "starting_structure": "a measured one from the Crystallography Open Database"}, "values": {"conductivity_W_per_m_K": 2.7, "conductivity_by_axis_W_per_m_K": {"a": 2.9, "b": 2.5, "c": 2.4}, "principal_conductivities_W_per_m_K": [2.3, 2.5, 3.1], "isotopically_pure_conductivity_W_per_m_K": 2.7, "conductivity_in_100_nm_grains_W_per_m_K": 2.3, "conductivity_by_axis_within_one_100_nm_grain_W_per_m_K": {"a": 2.5, "b": 2.2, "c": 2.1}, "frequency_below_which_heat_is_carried_in_100_nm_grains_cm-1": {"50%": 74, "90%": 395}, "percent_of_heat_by_the_lowest_three_branches_in_100_nm_grains": 71, "lattice_thermal_diffusivity_mm2_per_s": 0.74, "isochoric_heat_capacity_MJ_per_m3_K": 3.61, "heat_carriers": {"median_free_path_nm": 11, "median_speed_km_per_s": 2.8, "median_lifetime_ps": 3.6, "percent_of_heat_capacity_that_carries_half_the_heat": 0.93}, "frequency_below_which_heat_is_carried_cm-1": {"50%": 67, "90%": 353}, "percent_of_heat_by_frequency_cm-1": {"0 to 100": 73, "100 to 200": 9, "200 to 300": 6, "300 to 400": 4, "400 to 500": 2, "500 to 600": 1, "600 to 700": 2, "over 700": 4}, "percent_of_heat_by_branch": {"1": 24, "2": 29, "3": 23, "4": 2, "5": 1, "6": 1, "7 to 39": 20}, "modes_that_carry_the_most_heat": [{"branch": 1, "at": "q = (1/9, 0, 0)", "equivalent_wavevectors": 2, "frequency_cm-1": 26, "speed_km_per_s": 3.1, "lifetime_ps": 40, "percent_of_heat": 3.6}, {"branch": 3, "at": "q = (0, 1/9, 0)", "equivalent_wavevectors": 2, "frequency_cm-1": 44, "speed_km_per_s": 5.5, "lifetime_ps": 12, "percent_of_heat": 2.9}, {"branch": 3, "at": "q = (1/9, −1/9, 0)", "equivalent_wavevectors": 2, "frequency_cm-1": 43, "speed_km_per_s": 5.2, "lifetime_ps": 11, "percent_of_heat": 2.6}, {"branch": 3, "at": "q = (1/9, 0, 0)", "equivalent_wavevectors": 2, "frequency_cm-1": 48, "speed_km_per_s": 5.4, "lifetime_ps": 6.1, "percent_of_heat": 1.6}, {"branch": 2, "at": "q = (1/9, 0, 0)", "equivalent_wavevectors": 2, "frequency_cm-1": 27, "speed_km_per_s": 3.0, "lifetime_ps": 19, "percent_of_heat": 1.6}, {"branch": 1, "at": "q = (0, 1/9, −1/7)", "equivalent_wavevectors": 2, "frequency_cm-1": 28, "speed_km_per_s": 2.9, "lifetime_ps": 20, "percent_of_heat": 1.6}, {"branch": 3, "at": "q = (0, 1/9, −1/7)", "equivalent_wavevectors": 2, "frequency_cm-1": 48, "speed_km_per_s": 5.0, "lifetime_ps": 5.4, "percent_of_heat": 1.3}, {"branch": 3, "at": "q = (0, 0, 1/7)", "equivalent_wavevectors": 2, "frequency_cm-1": 46, "speed_km_per_s": 4.9, "lifetime_ps": 5.4, "percent_of_heat": 1.3}], "heat_capacity_weighted_anharmonic_linewidth_percent_of_frequency": 5.2, "cubic_forces_at_classical_thermal_displacements_percent_of_harmonic": 21, "four_phonon_percent_of_heat_carrying_phonons_scattering": 13, "tunnelling_percent_of_conductivity": 22}, "ground_state": {"method": "r²SCAN+U", "program": "dft", "energy_above_hull_meV_per_atom": 0, "magnetic_order": "antiferromagnetic"}, "notes_on_the_results": {"notes": ["The direction of the lowest principal value lies 28° from the normal to a and b.", "The conductivity would be 13% higher without four-phonon scattering, and unchanged in the relaxation-time approximation.", "Our own correction for the longest sound waves, which phono3py's mesh samples poorly, gives 11% of the conductivity.", "The grains' walls are taken to scatter every phonon. The conductivity in grains includes 0.60 W/(m K) of tunnelling, which was calculated again with the walls' scattering added to the modes' widths. The values by axis within one grain include tunnelling.", "Tunnelling isn't calculated again for the mean values without four-phonon scattering and with one isotope of each element, but is held at 0.59 W/(m K).", "By the fitted force constants, the lowest optical mode at Γ is 111 cm⁻¹, with 88% of its kinetic energy on W; and the lowest mode of the waves that double the cell, at q = (0, 1/2, 0), is 68 cm⁻¹, with 79% of its kinetic energy on W and 20% on O. A mode can be low because its atoms are heavy, so these shares needn't show which atom is held most loosely.", "At 600 K its phonons are strongly damped. Heat then also shifts their frequencies, which is left out, and can change the value by a third or more.", "A separate calculation of its harmonic spectrum, by frozen waves, found no imaginary mode at its own wavevectors."]}, "run_times": {"this_property": ["Drawing of randomly displaced supercells: 3 s on 4 vCPUs (AMD EPYC).", "r²SCAN+U single point, 74 runs (spin-polarised): from 26 s (78 atoms, 6 k-points) to 2.4 min (130 atoms, 2×2×2 k-mesh) on 16 vCPUs (AMD EPYC), summing to 72 min.", "PBEsol+U single point, 3 runs (26 atoms, spin-polarised): from 8 s (36 k-points) to 22 s (160 k-points) on 16 vCPUs (AMD EPYC), summing to 40 s.", "PBEsol+U search for the lowest filling of the orbitals (26 atoms, 12 k-points, spin-polarised, light settings): 40 s on 4 vCPUs (AMD EPYC).", "PBEsol+U relaxation (26 atoms, 36 k-points, spin-polarised, 7 steps): 17 s on 16 vCPUs (AMD EPYC).", "PBEsol+U single point with band energies, 2 runs (26 atoms, 160 k-points, spin-polarised): 22 s (bands at 22 k-points) and 34 s (bands at 143 k-points) on 16 vCPUs (AMD EPYC).", "PBEsol+U DFPT permittivity and Born charges with their ground state (26 atoms, 60 k-points, further k-points of its own for the field's response, spin-polarised): 2.4 min on 16 vCPUs (AMD EPYC).", "phono3py and FourPhonon, phonon Boltzmann transport with three-phonon scattering and randomly sampled four-phonon processes, after a fit of force constants to given forces (13 atoms, 567 three-phonon q-points): 9.7 min on 16 vCPUs (AMD EPYC).", "Together these used 23 vCPU-hours."]}}